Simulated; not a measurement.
{"formula": "K2NpHfO6", "space_group": "Fm-3m", "property": "Bader charges", "method": {"name": "r²SCAN+U (U = 1 eV on Np), with Bader's analysis of the density", "program": "our DFT code", "known_error": "In our tests on over 100 crystals, our DFT code's and VASP's mean charges of an element differed by 0.01 e in the median, and by about 0.3 e at most, in perchlorates, where our DFT code's match a calculation with all the electrons."}, "notes": ["A Bader charge is not an oxidation state: in a salt it's usually smaller, and in an alloy it also counts how the atoms share the space.", "Our own script averages the atoms' charges, and gives any maximum of the density on a bond between two like atoms of a non-metal or metalloid to those atoms.", "The values leave out spin–orbit coupling.", "The remaining notes are on the crystal's structure and ground state.", "The ground state's moments on neptunium are the spins alone, without the orbital moments that spin–orbit coupling brings. The real moments on neptunium, and their order, may be quite different, or they may vanish.", "With spin–orbit coupling a gap in r²SCAN+U is usually too narrow, so it needn't be nearer the real one than the gap without.", "r²SCAN+U can choose the wrong magnetic order, or give one to a crystal that really has none."], "structure": {"cell": {"a": 8.31}, "sites": [["K", "8c", 0.25, 0.25, 0.25], ["Np", "4a", 0, 0, 0], ["Hf", "4b", 0.5, 0.5, 0.5], ["O", "24e", 0.2492, 0, 0]], "relaxed_in": "r²SCAN+U (U = 1 eV on Np)", "starting_structure": "a calculated one from the Alexandria database"}, "values": {"mean_charges_e": {"K": 0.85, "Np": 2.86, "Hf": 2.72, "O": -1.21}, "mean_basin_volumes_Å3": {"K": 17.0, "Np": 13.8, "Hf": 10.0, "O": 14.3}}, "ground_state": {"method": "r²SCAN+U", "program": "our DFT code", "energy_above_hull_meV_per_atom": 7, "magnetic_order": "antiferromagnetic"}, "run_times": {"this_property": ["Our DFT code, r²SCAN+U single point with Bader charges (20 atoms, 256 k-points, spin-polarised): 39 s on 16 vCPUs (AMD EPYC)."]}}